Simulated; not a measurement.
{"formula": "RbOs2O6", "space_group": "Fd-3m", "property": "sound speeds, the Debye temperature, and rough estimates of the thermal conductivity", "method": {"name": "Christoffel's equation for sound, starting from the crystal as relaxed in revPBE+D3", "program": "dft", "run_in": "revPBE+D3", "by_quantity": ["Debye temperature, longitudinal speed of sound, transverse speed of sound: revPBE+D3, from the elastic constants"], "in_general": "The elastic constants, from strained cells in the ground state's own method, give the speeds and the Debye temperature. Cahill's model gives the conductivity of a glass, and Slack's formula a rough one for the crystal, with no scattering calculated and the anharmonicity guessed from Poisson's ratio. In our test on 51 measured crystals, with r²SCAN's elastic constants, Slack's was typically off by a factor of 2.6, either way. The ground state's own program gives the stresses. Our own scripts fit the elastic constants to them, and apply the published formulas."}, "structure": {"origin_choice": 2, "cell": {"a": 10.182}, "sites": [["Rb", "8a", 0.125, 0.125, 0.125], ["Os", "16d", 0.5, 0.5, 0.5], ["O", "48f", 0.4346, 0.125, 0.125]], "relaxed_in": "revPBE+D3", "starting_structure": "a measured one from the Crystallography Open Database"}, "values": {"longitudinal_sound_speed_of_a_polycrystal_in_km/s": 5.87, "shear_sound_speed_of_a_polycrystal_in_km/s": 3.44, "Debye_mean_of_the_sound_speeds_in_km/s": 3.81, "highest_sound_speed_in_any_direction_in_km/s": 6.04, "lowest_sound_speed_in_any_direction_in_km/s": 3.14, "acoustic_impedance_of_a_polycrystal_in_MRayl": 41.5, "Debye_temperature_from_the_elastic_constants_in_K": 463, "least_lattice_thermal_conductivity_at_300_K_by_Cahill's_model_in_W/(m_K)": 1.03, "lattice_thermal_conductivity_at_300_K_by_Slack's_formula_in_W/(m_K)": null}, "notes_on_the_results": {"notes": ["Sound, from the elastic constants by the DFT code's revPBE+D3: in a polycrystal 5.87 km/s lengthwise and 3.44 in shear, from a bulk modulus of 132 GPa, a shear modulus of 83.8 GPa and a density of 7.07 g/cm³. Its acoustic impedance is 41.5 MRayl.", "The three waves' speeds in km/s are 5.64, 3.66 and 3.66 along a. Over all directions they range from 3.14 to 6.04.", "Debye temperature: 463 K, from a mean speed of 3.81 km/s, which is over the single crystal's directions and weights the slowest waves most.", "Cahill's model gives 1.03 W/(m K) at 300 K for the conductivity that its lattice would have as a glass, which is roughly the least that it could have.", "In revPBE+D3 it is a metal, whose electrons carry and scatter heat, so Slack's estimate is left out."]}, "run_times": {"this_calculation": ["revPBE+D3 relaxation in a fixed cell for the elastic constants, 2 runs (18 atoms, 10×10×10 k-mesh, 5 steps): 50 to 57 s each on 16 vCPUs (AMD EPYC)."]}}